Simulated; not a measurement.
{"formula": "K2BeF4", "space_group": "Pnma", "property": "surface energy and band edges", "of": {"face": "(1 0 0)", "termination": "K (out of KF), with F (out of KF) at 0.27 Å, K at 1.25 Å, 3 F at 1.49 Å, Be at 1.81 Å, Be at 2.04 Å, 3 F at 2.36 Å, K at 2.60 Å, KF at 3.61 Å, KF at 3.88 Å and K at 4.89 Å beneath it as cut"}, "method": {"name": "r²SCAN on a slab, with HSE06 for the band edges that are marked so", "program": "dft", "known_error": "In our tests on ten faces, ionisation energies were on average 0.4 eV off in HSE06 and 0.8 in r²SCAN, and up to 1.1 and 1.7 too low (MgO), and seven faces' affinities 0.3 and 0.4 eV off on average, and up to 0.9 and 1.2; the surface energy is untested."}, "notes": ["The band edges are the crystal's own, and leave out the face's states in the gap.", "The cut isn't flat, but goes round some atoms.", "The cut breaks 32.7 K–F (2.66 to 3.00 Å) bonds per nm², for the two new faces together.", "The slab is bare and stoichiometric. A learned potential (PET-OMat) chose its cut and starting positions, from which r²SCAN relaxed it, with its middle held. A reconstruction may have been missed.", "The remaining notes are on the crystal's structure and ground state.", "The gap of a halide in r²SCAN is typically 25 to 35% too narrow, by our tests."], "caution": "Some of these results are doubtful; see the notes after them.", "values": {"surface_energy_J_per_m2": 0.37, "ionisation_energy_eV": 7.11, "electron_affinity_eV": -1.01, "ionisation_energy_hse06_eV": 8.22, "electron_affinity_hse06_eV": -1.23, "filled_surface_states_above_valence_top_eV": 0.19, "tensile_surface_stress_averaged_over_directions_N_per_m": 0.4, "outer_atoms_move_out_from_slab_middle_A": {"K": -0.08}}, "structure": {"cell": {"a": 7.285, "b": 5.614, "c": 9.803}, "sites": [["K", "4c", 0.0143, 0.25, 0.1907], ["K", "4c", 0.3425, 0.25, 0.9076], ["Be", "4c", 0.2657, 0.25, 0.5799], ["F", "4c", 0.1919, 0.25, 0.4308], ["F", "4c", 0.4772, 0.25, 0.5856], ["F", "8d", 0.1893, 0.0252, 0.6517]], "relaxed_in": "r²SCAN", "starting_structure": "a calculated one from the Materials Project", "slab": {"atoms": 84, "thickness_A": 21.9, "surface_cell": {"a": 5.61, "b": 9.8, "gamma": 90.0}}}, "ground_state": {"method": "r²SCAN", "program": "dft", "energy_above_hull_meV_per_atom": 0, "magnetic_order": "none"}, "notes_on_the_results": {"notes": ["The slab's lowest empty level lies 1.2 eV below the crystal's conduction band. It isn't counted as a state of the face, since it is bound by under 0.7 eV, if at all, and so probably spreads into the vacuum.", "The gap is wider than any in our tests, so the band edges may be off by more than in those.", "Another cut of this face gives 0.44 J/m².", "The remaining notes are on the crystal's structure and ground state.", "The crystal's relaxation began in space group Pna2_1 with 28 atoms in the primitive cell, and ended within 0.03 Å of the higher symmetry of space group Pnma.", "Learned potentials relaxed some other structures of this formula and put them higher, and DFT didn't calculate them, so one may still be lower."]}, "run_times": {"this_property": ["The learned potential PET-OMat, first guess at the structure, which DFT may not use (28 atoms): 17 s on 4 vCPUs (Intel Xeon).", "The learned potential PET-OMat, screening and relaxations of candidate slabs, 3 runs (at most 128 atoms): from 3.2 min (1 face) to 11 min (13 faces) on 16 vCPUs, summing to 18 min.", "r²SCAN relaxation in a fixed cell, 8 runs (cell with vacuum): from 20 s (56 atoms, 6 k-points, 5 steps) to 36 s (84 atoms, 9 k-points, 4 steps) on 16 vCPUs (AMD EPYC), summing to 3.9 min.", "r²SCAN single point, 12 runs (cell with vacuum): from 11 s (56 atoms, 6 k-points) to 45 s (84 atoms, 12 k-points) on 16 vCPUs (AMD EPYC), summing to 4.9 min.", "r²SCAN single point, 3 runs (28 atoms): from 26 s (36 k-points) to 29 s (48 k-points) on 4 vCPUs (AMD EPYC), summing to 81 s.", "r²SCAN single point with band energies, 4 runs (84 atoms, cell with vacuum): from 51 s (9 k-points, bands at 14 k-points) to 1.9 min (12 k-points, bands at 29 k-points) on 16 vCPUs (AMD EPYC), summing to 5.2 min.", "r²SCAN single point with band energies, 2 runs (28 atoms, bands at 1 k-point): 20 s (18 k-points) and 20 s (24 k-points) on 4 vCPUs (AMD EPYC).", "HSE06 single point, 5 runs: from 18 s (28 atoms, 18 k-points) to 1.7 min (56 atoms, 6 k-points, cell with vacuum) on 16 vCPUs (AMD EPYC), summing to 5.8 min.", "Together these used 10 vCPU-hours.", "These runs were for 4 cuts of its faces together."]}}